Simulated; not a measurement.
{"formula": "C13H11CoNO6", "space_group": "P-1", "property": "orbital make-up of the electronic states", "method": {"name": "r²SCAN+rVV10, with Löwdin's projections of the states", "program": "our DFT code", "known_error": "In our tests on 61 crystals, our DFT code and VASP agreed within 0.05 eV on a centre and 1 point on a share nine times in ten, but another choice of orbitals often changes a share by 10 to 60% of itself, and typically moves a centre by 0.1 eV, or by 0.3 for an early metal's d and 0.7 for a metal's p."}, "notes": ["Our DFT code projects the states on free atoms' orbitals, made orthogonal by Löwdin's method, and our own script averages over energy, so counts and shares are approximate.", "A shell's centre is the mean energy of the middle 80% of its filled states, over all its element's atoms, and its marks are the means around their 10% and 90% points. Its count includes its share of the bonds, so a formally empty shell has one too.", "What a shell has below the lowest energy that is counted, as in the 2s bands of N, O and F, is left out, so its count can be short.", "Energies are from the valence-band top, and states are counted down to −12 eV. A shell may have gaps between its marks, so its centre is a mean and needn't be a level. Weight in a distant band can pull a mark far out, and the centre too.", "The shares of the highest filled and the lowest empty state are means over any states that are degenerate with them. Those within 0.3 eV can differ, since a flatter band nearby can outweigh that state.", "The rest of the states lies in shells that aren't named, such as most elements' outer s, or in no orbital, as between the atoms. Most metals' empty p shells aren't projected on, so their neighbours' counts and shares take in part of that weight.", "The remaining notes are on the crystal's structure and ground state.", "Without a U, the gap in r²SCAN+rVV10 of a compound with moments on an open d shell can be several times too narrow.", "r²SCAN+rVV10 can choose the wrong magnetic order, or give one to a crystal that really has none."], "caution": "The crystal's structure or ground state is in some doubt; see the notes after the results.", "structure": {"cell": {"a": 7.066, "b": 10.108, "c": 9.887, "alpha": 112.49, "beta": 97.76, "gamma": 107.88}, "sites": [["N", "2i", 0.1391, 0.2308, 0.3157], ["H", "2i", 0.0448, 0.4117, 0.4031], ["H", "2i", 0.1415, 0.9961, 0.5914], ["H", "2i", 0.0911, 0.8752, 0.4226], ["H", "2i", 0.1078, 0.4144, 0.8258], ["H", "2i", 0.2552, 0.0598, 0.2468], ["H", "2i", 0.2828, 0.5305, 0.6637], ["H", "2i", 0.2899, 0.8936, 0.6755], ["H", "2i", 0.3972, 0.3426, 0.1848], ["H", "2i", 0.4684, 0.992, 0.832], ["H", "2i", 0.4504, 0.8027, 0.2632], ["H", "2i", 0.5088, 0.1646, 0.4975], ["Co", "2i", 0.0979, 0.8817, 0.882], ["C", "2i", 0.1523, 0.1892, 0.8957], ["C", "2i", 0.1502, 0.3614, 0.4306], ["C", "2i", 0.2005, 0.4598, 0.9422], ["C", "2i", 0.2202, 0.7193, 0.978], ["C", "2i", 0.241, 0.3605, -0.0037], ["C", "2i", 0.2681, 0.1644, 0.3422], ["C", "2i", 0.2857, 0.4275, 0.5746], ["C", "2i", 0.2741, 0.6188, 0.0392], ["C", "2i", 0.3641, 0.4214, 0.1452], ["C", "2i", 0.3919, 0.6787, 0.1894], ["C", "2i", 0.4083, 0.2232, 0.483], ["C", "2i", 0.4177, 0.3567, 0.6041], ["C", "2i", 0.4427, 0.5804, 0.2424], ["O", "2i", 0.107, 0.1387, 0.7547], ["O", "2i", 0.1096, 0.6602, 0.8429], ["O", "2i", 0.1274, 0.1037, 0.9667], ["O", "2i", 0.1893, 0.9229, 0.5228], ["O", "2i", 0.2777, 0.8656, 0.0627], ["O", "2i", 0.3367, 0.9011, 0.7772]], "relaxed_in": "r²SCAN+rVV10", "starting_structure": "a measured one from the Crystallography Open Database"}, "values": {"filled_shells": {"N 2p": {"electrons_per_atom": 3.5, "centre_eV": -5.37, "lower_mark_eV": -9.7, "upper_mark_eV": -2.2}, "H 1s": {"electrons_per_atom": 0.5, "centre_eV": -7.05, "lower_mark_eV": -9.9, "upper_mark_eV": -4.3}, "Co 3d": {"electrons_per_atom": 7.2, "centre_eV": -1.84, "lower_mark_eV": -4.8, "upper_mark_eV": -0.1}, "C 2p": {"electrons_per_atom": 2.5, "centre_eV": -5.68, "lower_mark_eV": -9.7, "upper_mark_eV": -2.1}, "O 2p": {"electrons_per_atom": 4.8, "centre_eV": -4.75, "lower_mark_eV": -8.7, "upper_mark_eV": -2.1}}, "shares_within_0.3_eV_of_the_valence_band_top_percent": {"Co 3d": 91, "O 2p": 5, "C 2p": 3, "N 2p": 1, "the rest": 1}, "shares_within_0.3_eV_of_the_conduction_band_bottom_percent": {"Co 3d": 64, "C 2p": 26, "O 2p": 4, "N 2p": 3, "the rest": 3}, "shares_of_the_highest_filled_state_percent": {"Co 3d": 91, "O 2p": 5, "C 2p": 2, "N 2p": 1, "the rest": 1}, "shares_of_the_lowest_empty_state_percent": {"Co 3d": 62, "C 2p": 28, "N 2p": 5, "O 2p": 3, "the rest": 3}, "other_spins_edge_below_the_valence_band_top_eV": 0.52, "other_spins_edge_above_the_conduction_band_bottom_eV": 0.27, "top_and_bottom_have_opposite_spins": false}, "ground_state": {"method": "r²SCAN+rVV10", "program": "our DFT code", "energy_above_hull_meV_per_atom": 163, "magnetic_order": "ferromagnetic", "kind_of_order_is_decided_in_this_method": false}, "notes_on_the_results": {"notes": ["The remaining notes are on the crystal's structure and ground state.", "Its volume ends 6% smaller than in the measured structure from which it began. The calculation leaves out thermal and zero-point expansion.", "The magnetic order is undecided, since the lowest states are too close to rank with confidence."]}, "run_times": {"this_property": ["Our DFT code, r²SCAN+rVV10 single point with density of states (64 atoms, 36 k-points, 441-point k-mesh for the density of states, spin-polarised): 6.2 min on 16 vCPUs (AMD EPYC)."]}}